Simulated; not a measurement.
{"formula": "CaCuSiO4·H2O", "space_group": "P2_1/c", "property": "band gap and magnetic moments under pressure", "method": {"name": "r²SCAN, from cells of slightly less and more volume with the shape and atoms relaxed, at 0 K", "program": "dft", "known_error": "In our tests of r²SCAN on nine mostly stiff crystals without moments, the gap's dE/d ln V was on average 1.0 eV from the measured one and its dE/dP 7 meV per GPa, though a soft crystal's error per GPa can be many times that, and those tests say nothing of a magnet's slopes."}, "notes": ["The remaining notes are on the crystal's structure and ground state.", "r²SCAN can choose the wrong magnetic order, or give one to a crystal that really has none."], "caution": "The crystal's structure or ground state is in some doubt; see the notes after the results.", "values": {"gap_slope_with_pressure_meV_per_GPa": 12.4, "gap_slope_with_log_volume_eV": -1.17, "least_direct_gap_slope_with_log_volume_eV": -1.22, "log_moment_slope_with_log_volume": -0.05, "hydrostatic_bulk_modulus_GPa": 94.2}, "structure": {"cell": {"a": 5.023, "b": 16.06, "c": 5.341, "beta": 102.8}, "sites": [["Ca", "4e", 0.1512, 0.1766, 0.3464], ["Cu", "2a", 0, 0, 0], ["Cu", "2d", 0.5, 0, 0.5], ["H", "4e", 0.1492, 0.6683, 0.7327], ["H", "4e", 0.3262, 0.7389, 0.9074], ["Si", "4e", 0.4812, 0.1115, 0.9708], ["O", "4e", 0.1444, 0.709, 0.8693], ["O", "4e", 0.1856, 0.6032, 0.4628], ["O", "4e", 0.3433, 0.0537, 0.1682], ["O", "4e", 0.3491, 0.0862, 0.6735], ["O", "4e", 0.3998, 0.2061, 0.029]], "relaxed_in": "r²SCAN", "starting_structure": "a measured one from the Crystallography Open Database"}, "ground_state": {"method": "r²SCAN", "program": "dft", "energy_above_hull_meV_per_atom": 3, "band_gap_eV": 1.81, "magnetic_order": "antiferromagnetic"}, "notes_on_the_results": {"notes": ["With 2% less and more volume (steps of 0.02 in ln V), and the shape and atoms relaxed, in the same magnetic order, the pressure changes by +1.96 and −1.81 GPa, which is a bulk modulus of 94.2 GPa. Each 1% of volume changes a by 0.40%, b by 0.35% and c by 0.25%, and the angles too.", "The r²SCAN gap changes by +22 meV when squeezed and by −25 meV when stretched, so dE/d ln V is −1.17 eV and dE/dP is 12.4 meV per GPa.", "The least direct gap changes by +21 meV when squeezed and by −28 meV when stretched, so its dE/d ln V is −1.22 eV and its dE/dP is 12.9 meV per GPa.", "The integral of the spin density's size, which is 0.10 μB per atom, changes by +0.09% when squeezed and by −0.11% when stretched, so d ln m/d ln V is −0.05.", "The remaining notes are on the crystal's structure and ground state.", "Without a U, the gap in r²SCAN of a compound with moments on an open d shell can be several times too narrow."]}, "run_times": {"this_property": ["r²SCAN relaxation in a fixed cell, 7 runs (80 atoms, 48 k-points, spin-polarised): from 1.8 min (2 steps) to 3.3 min (5 steps) on 16 vCPUs (AMD EPYC), summing to 18 min.", "r²SCAN single point with band energies, 3 runs (80 atoms, 48 k-points, bands at 47 k-points, spin-polarised): 2.2 to 3.6 min each on 16 vCPUs (AMD EPYC), summing to 8.4 min.", "Together these used 7.0 vCPU-hours."]}}